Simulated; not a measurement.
{"formula": "NaEuAs2O7", "space_group": "C2", "property": "band gap", "method": {"name": "HSE06, without phonons or spin–orbit coupling", "program": "dft", "known_error": "We have no test on trivalent europium, whose empty 4f level may set the gap, and in our tests on three chalcogenides of divalent europium, whose gaps start from 4f levels, HSE06 was 1 to 1.5 eV narrower than the measured gap."}, "notes": ["HSE06 with spin–orbit coupling isn't set up here for magnets.", "Spin–orbit coupling, which is left out, splits a partly filled f shell, and may change this gap markedly.", "Coordinates of k are in the reciprocal axes of the conventional cell.", "The remaining notes are on the crystal's structure and ground state.", "r²SCAN puts Eu's filled 4f levels too high, which narrows the gap of a compound of divalent Eu or closes it, and its volume can be 5% too small. It also binds trivalent Eu too weakly, by about 0.6 eV for each Eu atom beyond its usual error, in our test against measurement.", "r²SCAN can choose the wrong magnetic order, or give one to a crystal that really has none."], "caution": "The crystal's structure or ground state is in some doubt; see the notes after the results.", "values": {"band_gap_eV": 3.85, "gap_type": "direct", "valence_top_at": "zone-boundary point k = (0, 0, 0.5)", "conduction_bottom_at": "zone-boundary point k = (0, 0, 0.5)", "least_direct_gap_eV": 3.85, "band_gap_with_spin_orbit_eV": null}, "structure": {"cell": {"a": 7.144, "b": 9.36, "c": 5.017, "beta": 102.62}, "sites": [["Na", "2a", 0, 0, 0], ["Eu", "2a", 0, 0.6159, 0], ["As", "4c", 0.213, 0.2902, 0.4159], ["O", "2b", 0, 0.2305, 0.5], ["O", "4c", 0.1281, 0.8036, 0.2871], ["O", "4c", 0.1828, 0.4452, 0.2497], ["O", "4c", 0.2519, 0.1539, 0.219]], "relaxed_in": "r²SCAN", "starting_structure": "a calculated one from the Alexandria database"}, "ground_state": {"method": "r²SCAN", "program": "dft", "energy_above_hull_meV_per_atom": 27, "band_gap_eV": 0.65, "magnetic_order": "ferromagnetic", "kind_of_order_is_decided_in_this_method": false}, "notes_on_the_results": {"notes": ["Both edges belong to the majority spin.", "The remaining notes are on the crystal's structure and ground state.", "Its Eu has a moment of about 6 μB, which marks it as trivalent, or nearly so. The real trivalent ion has no moment in its ground state, since its orbital moment, which is left out here, cancels its spin. r²SCAN also puts its one empty majority-spin 4f level at or just above the Fermi level, which closes any real gap or makes it far too narrow.", "The magnetic order is undecided, since the lowest states are too close to rank with confidence.", "The gap depends on the order: in r²SCAN and on the same k-points, another state, with opposed spins and no net moment, has a gap that is 0.08 eV wider."]}, "run_times": {"this_property": ["HSE06 single point with band energies (11 atoms, 48 k-points, bands at 5 k-points, spin-polarised): 63 s on 16 vCPUs (Intel Xeon)."]}}